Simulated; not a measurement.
{"material": "amorphous Hf₇₉Y₂₁ oxynitride with 46% N", "family": "amorphous high-κ oxides", "design": {"base": "Hf", "second": "Y", "second_percent": 21, "third": null, "third_percent": 0, "fourth": null, "fourth_percent": 0, "nitrogen": 46}, "nominal_atomic_percent": {"Hf": 31.09, "N": 27.89, "O": 32.75, "Y": 8.27}, "method": "One cell of this glass, which learned potentials quenched from the melt and DFT then relaxed. One cell's values scatter about the glass's. Springs kept the hot anions from pairing. So fast a quench leaves more disorder than a real glass has, and the composition may really crystallise or unmix. VASP then calculated the cells in r²SCAN+rVV10 at one k-point, without spin. A cell counts as relaxed if no force is over 0.15 eV/Å. A learned potential proposes how the ions follow a strain or a field, and directions in which it slides are pinned. That can leave one cell's modulus a fifth too high. The moduli are Voigt's averages, an upper bound. Neighbours are counted within 1.32 times the cation's usual distance to its three nearest anions, and their means are over the cations. The mean bond length averages each kind of bond's median. The formation energy is from the elements' crystals and molecules, whose runs had their own cutoff and k-meshes, with no correction. The electrons' responses are plain r²SCAN's. The spectrum is of independent electrons on a finer mesh, with the empty bands raised by HSE06's shift. Tauc's line is fitted where α is 30,000 to 200,000 per cm, and no gap is given where it ends well below the cells' lowest transitions. The index is at 633 nm, from ε∞ in a finite field, with that spectrum's dispersion.", "check_against_measurements": {"summary": "Against measurements on dense films and bulk glasses of oxides and oxynitrides, this method's mean error, and its root-mean-square error in a change, were: density 1% low and 5% (45 cases); Young's modulus 18% low and 21% (29 cases); index 1% high and 3% (34 cases); dielectric constant κ 3% low and 37% (76 cases); Tauc gap 13% low and 23% (31 cases, and 1 with no value). Over amorphous materials of all sorts, they were 1% high and 2% for 50 bond lengths, and 1% high and 13% for 53 coordination numbers. No formation energy or thermal conductivity was compared.", "properties": {"density": {"bar": "met", "least_change_taken_as_resolved": "12%"}, "Young's modulus": {"bar": "missed, with an error in a change of 21% (23% among films), against a bar of 11% and 64% for predicting no change", "least_change_taken_as_resolved": "26%"}, "refractive index": {"bar": "missed, with an error in a change of 4.1% among films, against a bar of 3.5% and 19% for predicting no change", "least_change_taken_as_resolved": "7%"}, "dielectric constant κ": {"bar": "missed, with an error in a change of 37% (45% among films), against a bar of 15% and 90% for predicting no change", "least_change_taken_as_resolved": "57%"}, "Tauc gap": {"bar": "missed, with an error in a change of 23%, against a bar of 9% and 39% for predicting no change", "least_change_taken_as_resolved": "26%"}, "mean bond length": {"bar": "missed, with an error in a change of 2.7% among films, against a bar of 2% and 22% for predicting no change", "least_change_taken_as_resolved": "4%"}, "mean coordination number": {"bar": "missed, with an error in a change of 13% (15% among films), against a bar of 10% and 69% for predicting no change", "least_change_taken_as_resolved": "17%"}}}, "atoms_in_the_cell": {"Hf": 32, "N": 29, "O": 34, "Y": 9}, "density_g_per_cm3": 8.897, "youngs_modulus_gpa": 142.294, "mean_coordination": 5.854, "mean_bond_length_angstrom": 2.172, "formation_energy_ev_per_atom": -2.796, "bulk_modulus_gpa": 117.175, "shear_modulus_gpa": 54.83, "failures": [], "structure_from_the_learned_potential": {"cubic_cell_side_angstrom": 11.171, "positions_angstrom": {"Hf": [[0.976, 2.672, 2.558], [5.288, 4.698, 5.975], [7.57, 2.026, 6.73], [6.343, 5.479, 2.566], [10.285, 7.555, 8.547], [1.36, 5.457, 0.682], [7.504, 4.721, 8.379], [0.079, 5.947, 3.698], [7.514, 1.942, 2.815], [10.166, 0.844, 4.264], [5.417, 7.262, 7.826], [0.84, 8.76, 2.806], [8.332, 8.682, 3.086], [7.431, 10.689, 5.044], [10.615, 4.257, 8.546], [6.863, 7.675, 11.134], [3.83, 2.217, 1.395], [1.942, 7.516, 9.455], [4.664, 2.095, 4.447], [2.254, 10.313, 8.22], [4.576, 10.364, 6.105], [4.842, 10.097, 10.064], [9.782, 7.769, 0.606], [3.198, 5.096, 3.305], [5.478, 7.644, 4.625], [8.485, 6.669, 5.488], [10.616, 9.151, 5.925], [4.312, 1.943, 7.738], [7.868, 9.869, 8.976], [1.78, 3.215, 5.839], [1.872, 10.701, 0.265], [1.757, 0.053, 5.179]], "N": [[6.958, 5.95, 6.655], [7.236, 6.965, 3.727], [5.741, 0.99, 5.917], [5.685, 6.18, 0.764], [0.75, 1.96, 4.538], [2.835, 9.304, 10.136], [1.681, 6.687, 2.318], [8.28, 1.725, 4.824], [5.853, 9.649, 4.153], [6.14, 8.586, 9.341], [2.84, 6.259, 10.758], [3.826, 3.206, 6.161], [1.766, 1.537, 1.028], [8.666, 8.981, 5.182], [2.77, 4.129, 1.352], [1.659, 4.998, 4.733], [1.2, 0.275, 9.597], [4.442, 6.755, 3.151], [2.659, 9.591, 6.099], [8.151, 8.985, 1.059], [5.277, 4.223, 3.984], [6.151, 3.081, 7.915], [0.228, 10.273, 4.041], [0.859, 8.735, 7.955], [10.145, 7.703, 2.657], [8.368, 10.929, 3.177], [4.327, 6.413, 5.971], [4.293, 10.955, 8.165], [5.527, 1.472, 2.652]], "O": [[5.354, 9.047, 0.739], [0.99, 3.521, 7.564], [4.02, 0.298, 0.407], [10.837, 0.06, 6.275], [8.724, 8.106, 9.868], [5.814, 8.815, 6.557], [9.601, 5.352, 4.604], [8.57, 6.203, 0.631], [2.658, 9.521, 2.02], [8.907, 3.459, 7.399], [7.709, 3.937, 2.392], [10.5, 2.373, 9.299], [8.167, 1.778, 0.894], [5.91, 5.776, 9.147], [3.01, 2.737, 3.37], [3.586, 0.265, 4.305], [10.081, 7.199, 6.57], [0.129, 9.745, 1.012], [8.007, 3.846, 10.134], [3.486, 2.863, 9.313], [0.149, 7.273, 10.555], [9.145, 10.925, 10.075], [6.528, 0.031, 9.891], [10.332, 1.657, 2.387], [0.765, 6.1, 8.252], [0.686, 7.747, 4.751], [8.032, 0.254, 7.444], [3.476, 7.354, 8.174], [9.5, 9.379, 7.808], [5.272, 3.028, 0.299], [2.305, 1.116, 6.869], [9.252, 5.761, 8.687], [0.103, 4.372, 10.567], [11.092, 4.443, 2.16]], "Y": [[9.382, 11.08, 1.048], [6.829, 2.073, 10.377], [10.412, 0.425, 8.435], [4.472, 4.799, 10.49], [4.73, 10.465, 2.435], [3.73, 7.566, 1.194], [2.097, 7.082, 6.373], [1.441, 2.436, 10.04], [9.211, 4.086, 0.736]]}}, "structure_relaxed_by_dft": {"cubic_cell_side_angstrom": 11.167, "positions_angstrom": {"Hf": [[0.98, 2.707, 2.534], [5.275, 4.697, 5.979], [7.528, 2.027, 6.723], [6.355, 5.48, 2.544], [10.31, 7.544, 8.547], [1.31, 5.49, 0.734], [7.514, 4.731, 8.399], [0.027, 5.935, 3.738], [7.527, 1.97, 2.83], [10.18, 0.849, 4.25], [5.475, 7.271, 7.803], [0.848, 8.729, 2.802], [8.342, 8.678, 3.066], [7.442, 10.673, 5.051], [10.614, 4.256, 8.605], [6.836, 7.614, 11.027], [3.802, 2.242, 1.374], [1.991, 7.431, 9.433], [4.657, 2.095, 4.426], [2.212, 10.288, 8.226], [4.561, 10.379, 6.106], [4.857, 10.122, 10.017], [9.756, 7.726, 0.572], [3.157, 5.083, 3.333], [5.451, 7.67, 4.573], [8.446, 6.706, 5.513], [10.643, 9.148, 5.947], [4.28, 1.96, 7.71], [7.906, 9.894, 8.945], [1.746, 3.171, 5.865], [1.871, 10.671, 0.262], [1.78, 0.028, 5.124]], "N": [[6.944, 5.972, 6.706], [7.224, 6.972, 3.731], [5.719, 1.028, 5.939], [5.654, 6.191, 0.76], [0.797, 1.933, 4.491], [2.838, 9.29, 10.056], [1.718, 6.673, 2.404], [8.275, 1.705, 4.843], [5.865, 9.672, 4.129], [6.161, 8.656, 9.28], [2.837, 6.255, 10.85], [3.792, 3.231, 6.13], [1.744, 1.48, 1.047], [8.679, 8.975, 5.198], [2.602, 4.067, 1.406], [1.628, 4.981, 4.769], [1.167, 0.292, 9.567], [4.478, 6.694, 3.134], [2.667, 9.552, 6.064], [8.152, 8.974, 1.032], [5.328, 4.201, 3.993], [6.085, 3.211, 7.839], [0.226, 10.25, 4.041], [0.947, 8.612, 7.892], [10.154, 7.676, 2.626], [8.406, 10.913, 3.187], [4.34, 6.443, 5.944], [4.251, 10.958, 8.137], [5.539, 1.492, 2.617]], "O": [[5.362, 9.045, 0.676], [0.876, 3.307, 7.602], [4.042, 0.338, 0.366], [10.888, 0.076, 6.273], [8.742, 8.108, 9.835], [5.792, 8.831, 6.534], [9.546, 5.356, 4.649], [8.563, 6.157, 0.601], [2.666, 9.521, 1.995], [8.909, 3.367, 7.493], [7.724, 3.934, 2.373], [10.417, 2.423, 9.542], [8.133, 1.743, 0.903], [6.162, 5.994, 9.301], [3.028, 2.76, 3.361], [3.612, 0.264, 4.27], [10.053, 7.202, 6.591], [0.149, 9.727, 1.005], [7.884, 3.835, 10.174], [3.483, 2.882, 9.307], [0.179, 7.272, 10.546], [9.148, 10.977, 10.048], [6.527, 0.09, 9.8], [10.293, 1.726, 2.394], [0.762, 6.007, 8.263], [0.662, 7.729, 4.764], [8.029, 0.221, 7.369], [3.567, 6.963, 8.291], [9.608, 9.413, 7.842], [5.182, 3.172, 0.324], [2.372, 1.117, 6.789], [9.264, 5.748, 8.701], [0.101, 4.427, 10.599], [11.033, 4.482, 2.19]], "Y": [[9.394, 11.068, 1.029], [6.722, 2.084, 10.482], [10.366, 0.59, 8.415], [4.502, 4.912, 10.354], [4.768, 10.479, 2.379], [3.756, 7.57, 1.222], [2.122, 7.046, 6.35], [1.437, 2.451, 10.078], [9.221, 4.001, 0.701]]}}, "run_times": ["melt and quench on the learned potential PET-MAD-S 1.6 (with VASP's single points, to correct its pressure), 6 runs (99 to 104 atoms): 7,250 to 8,105 s each on 4 vCPUs (AMD EPYC).", "r²SCAN+rVV10 relaxation in VASP, 6 runs (99 to 104 atoms): 667 to 1,182 s each on 16 vCPUs (AMD EPYC, Intel Xeon).", "r²SCAN response to a field in VASP, 4 runs (99 to 104 atoms): 2,129 to 3,837 s each on 16 vCPUs (AMD EPYC).", "r²SCAN+rVV10 force constants in VASP, 4 runs (99 to 104 atoms): 770 to 1,781 s each on 16 vCPUs (AMD EPYC).", "r²SCAN+rVV10 elastic constants in VASP, 6 runs (99 to 104 atoms): 1,049 to 2,178 s each on 16 vCPUs (AMD EPYC, Intel Xeon).", "HSE06 levels in VASP, 4 runs (99 to 104 atoms): 260 to 481 s each on 16 vCPUs (AMD EPYC, Intel Xeon).", "r²SCAN optical spectrum in VASP, 4 runs (99 to 104 atoms): 528 to 1,149 s each on 16 vCPUs (AMD EPYC, Intel Xeon)."]}